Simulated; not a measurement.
{"formula": "Y3InO", "space_group": "C2/c", "property": "plasma frequency and Fermi velocity", "method": {"name": "r²SCAN", "program": "The DFT code and BoltzTraP2 26.3.1", "known_error": "In our tests on 28 metals, its plasma frequencies missed the measured ones by 13% in the median and were mostly too high, most of all in the magnets Fe and FeSn, at 1.7 and 2.6 times the measured."}, "notes": ["BoltzTraP2 interpolated the bands from 654 irreducible k-points. The sums over the Fermi surface are at 300 K, without spin–orbit coupling. The plasma frequency is Drude's, unscreened. All electrons are taken to have one mean free path λ, which isn't calculated. Correlations that make electrons heavier are left out."], "structure": {"cell": {"a": 6.536, "b": 11.599, "c": 6.507, "beta": 102.97}, "sites": [["Y", "4e", 0, 0.2499, 0.25], ["Y", "8f", 0.2411, 0.4675, -0.0044], ["In", "4e", 0, 0.7574, 0.25], ["O", "4e", 0, 0.442, 0.25]], "relaxed_in": "r²SCAN", "starting_structure": "a calculated one from the Alexandria database"}, "values": {"plasma_frequency_eV": 2.27, "rms_fermi_velocity_1e5_m_per_s": 3.45, "resistivity_times_mean_free_path_1e-16_ohm_m2": 35.4, "lowest_plasma_frequency_eV": 1.54, "highest_plasma_frequency_eV": 3.04, "resistivity_times_mean_free_path_along_best_axis_1e-16_ohm_m2": 21.5, "resistivity_times_mean_free_path_along_worst_axis_1e-16_ohm_m2": 62.9}, "ground_state": {"method": "r²SCAN", "program": "dft", "energy_above_hull_meV_per_atom": 70, "magnetic_order": "none"}, "notes_on_the_results": {"notes": ["The plasma frequency is 3.04 eV at 4° from [101], 1.96 along b and 1.54 at 4° from [10−1], with a root mean square of 2.27. On their own k-mesh, these sums have 0.40 states per eV and atom at the Fermi level.", "The resistivity times λ is 21.5 × 10⁻¹⁶ Ω m² at 4° from [101], 44.9 along b and 62.9 at 4° from [10−1], with a harmonic mean of 35.4.", "The remaining notes are on the crystal's structure and ground state.", "Another structure of this formula, one built by analogy with a form of Pr₃InO, in space group Pm-3m, lies 55 meV per atom below the crystal."]}, "run_times": {"this_property": ["r²SCAN single point with band energies, 5 runs (10 atoms, 192 k-points): from 9 s (bands at 257 k-points) to 57 s (bands at 320 k-points) on 16 vCPUs, summing to 2.1 min.", "BoltzTraP2, band interpolation and Boltzmann transport, 3 runs (10 atoms): from 3 s (5 bands, 94 irreducible k-points) to 4 s (6 bands, 654 irreducible k-points) on 4 vCPUs (Intel Xeon), summing to 10 s.", "Together these used 35 vCPU-minutes."]}}